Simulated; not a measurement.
{"formula": "CuTe2", "space_group": "Pnnm", "property": "relaxed structure and formation energy", "method": {"name": "r²SCAN+rVV10", "program": "dft"}, "notes": ["A learned potential took the relaxation's first steps, and DFT finished it. No distortion of lower symmetry was looked for, except any that an order of spins or orbitals brings, so the crystal may be unstable against one.", "The values with spin–orbit coupling rest on a further run, with no atom moved. All the others leave it out.", "The hull is built from a list of measured and predicted phases of these elements, in the same method. Most of those were relaxed by a learned potential and then loosely by DFT, which in a few left the potential's cell as it was.", "In our tests the cohesive energies of 22 transition metals missed by 0.4 eV per atom on average, and a compound carries its elements' errors in proportion.", "The states at the Fermi level are averaged over about 0.1 eV.", "The formation energy is relative to fcc Cu and trigonal Te."], "structure": {"cell": {"a": 5.515, "b": 6.674, "c": 4.004}, "sites": [["Cu", "2a", 0, 0, 0], ["Te", "4g", 0.1977, 0.3734, 0]], "relaxed_in": "r²SCAN+rVV10", "before_relaxation": {"source": "a calculated one from the Alexandria database", "space_group": "Pnnm", "cell": {"a": 5.495, "b": 6.799, "c": 4.064}, "sites": [["Cu", "2a", 0, 0, 0], ["Te", "4g", 0.2013, 0.3736, 0]]}}, "values": {"formation_energy_eV_per_atom": -0.022, "energy_above_hull_meV_per_atom": 24, "cohesive_energy_eV_per_atom": 3.07, "band_gap_eV": 0.0, "states_at_fermi_level_per_eV_per_atom": 0.5, "unenhanced_sommerfeld_coefficient_mJ_per_K2_per_mol_of_atoms": 1.18, "density_g_per_cm3": 7.18, "volume_Å3_per_atom": 24.56, "magnetic_order": "none", "formation_energy_with_spin_orbit_eV_per_atom": -0.021, "band_gap_with_spin_orbit_eV": 0.0, "states_at_fermi_level_with_spin_orbit_per_eV_per_atom": 0.51, "dimensions_of_bonding": 3, "is_polar": false, "nearest_neighbours_Å": {"Cu–Te": 2.72}, "neighbours": {"Cu": "6 Te (2 at 2.72 and 4 at 2.74 Å) [CuTe₆ octahedron, angles 86 to 94°]", "Te": "3 Cu (1 at 2.72 and 2 at 2.74 Å) and 1 Te at 2.76 Å"}, "lowest_mixture_of_other_formulas": [{"formula": "CuTe", "space_group": "Pmmn", "share_of_atoms": 0.667, "formation_energy_eV_per_atom": -0.069, "structure_is_from": "the Materials Project"}, {"formula": "Te", "share_of_atoms": 0.333}], "energy_above_that_mixture_meV_per_atom": 24}, "measured": ["Measured on CuTe2 (Pa-3): band gap 0 eV (a metal, no gap)."], "notes_on_the_results": {"notes": ["Through its 6 Te, Cu shares edges with 2 Cu, and corners with 8 Cu (Cu–Te–Cu 122°).", "Another structure of this formula, one built by analogy with a form of AuTe₂, in space group P2/c, lies 8 meV per atom below the crystal. That structure has a formation energy of −0.030 eV per atom and 24.8 Å³ per atom, and is listed with 12 atoms in its primitive cell. On its own mesh of k-points, that structure's gap is zero in r²SCAN+rVV10.", "Another structure of this formula, one from the Materials Project in space group Pa-3, lies 1 meV per atom above the crystal, which counts as a tie, and its volume is about 2% smaller.", "The relaxed crystal is itself among the listed phases, one built by analogy with a form of CuSe₂.", "No lower state came from starting with parallel or opposed spins."], "on_the_method": {"known_error": "On compounds with a large volume per atom in our tests, it missed measured formation enthalpies by 0.06 eV per atom and volumes by 1.7% on average. Its competing phases and elements may have used any of our builds. Put on one zero, their energies agreed within 0.13 meV per atom in nine of ten, but about one magnetic run in fifty ended in another state."}}, "run_times": {"relaxation_and_ground_state": ["The learned potential PET-MAD, first guess at the structure, which DFT may not use (6 atoms): 14 s on 4 vCPUs (AMD EPYC).", "r²SCAN+rVV10 single point, 10 runs (6 atoms): from 6 s (224 k-points, light settings) to 18 s (600 k-points) on 4 vCPUs (AMD EPYC), summing to 1.9 min.", "r²SCAN+rVV10 single point, 4 runs (12 atoms, spin-polarised, light settings): from 8 s (120 k-points) to 12 s (112 k-points) on 16 vCPUs (AMD EPYC), summing to 42 s.", "r²SCAN+rVV10 relaxation (6 atoms, 240 k-points, 6 steps): 9 s on 16 vCPUs (AMD EPYC).", "r²SCAN+rVV10 single point with band energies (6 atoms, 280 k-points, bands at 256 k-points): 7 s on 16 vCPUs (AMD EPYC).", "r²SCAN+rVV10 single point with density of states (6 atoms, 180 k-points, 1,440-point k-mesh for the density of states): 12 s on 16 vCPUs (AMD EPYC).", "r²SCAN+rVV10+SOC single point with density of states (6 atoms, 180 k-points, 1,440-point k-mesh for the density of states): 24 s on 16 vCPUs (AMD EPYC).", "Together these used 33 vCPU-minutes."]}}